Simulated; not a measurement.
{"formula": "Sr8AuBi5", "space_group": "I-4", "property": "effective masses", "method": {"name": "r²SCAN+rVV10 without spin–orbit coupling or phonons, as the bare bands' conductivity masses, averaged over each edge's carriers at 300 K", "program": "The DFT code and BoltzTraP2 26.3.1"}, "notes": ["A carrier's mass is the harmonic mean over directions.", "The distance to the next band is the least at one k-point, among the states within 0.1 eV of the edge.", "Spin–orbit coupling on its heavy atoms can change the masses markedly.", "Coordinates of k are in the reciprocal axes of the conventional cell.", "The remaining notes are on the crystal's structure and ground state.", "The ground state's two gaps alone don't show whether spin–orbit coupling has inverted the bands.", "Without spin–orbit coupling, the gap in r²SCAN+rVV10 of a compound of Pb, Bi or Po can be far wider than the real one, as it is in PbTe and Bi₂Te₃.", "With spin–orbit coupling a gap in r²SCAN+rVV10 is usually too narrow, unless the bands are inverted, so it needn't be nearer the real one than the gap without."], "caution": "Some of these results are doubtful; see the notes after them.", "values": {"electron_mass_mₑ": 2.4, "electron_masses_by_direction_mₑ": {"in the ab plane": 2.2, "along c": 2.7}, "electron_density_of_states_mass_mₑ": 8.9, "effective_density_of_conduction_states_at_300_K_per_cm3": 6.7e+20, "conduction_bottom_at": "near k = (0.5, 0, 0.39)", "distance_to_the_next_conduction_band_eV": 0.1, "hole_mass_mₑ": 1.0, "hole_masses_by_direction_mₑ": {"in the ab plane": 0.98, "along c": 1.2}, "hole_density_of_states_mass_mₑ": 2.5, "effective_density_of_valence_states_at_300_K_per_cm3": 9.9e+19, "valence_top_at": "near k = (0.03, 0.23, 0)", "distance_to_the_next_valence_band_eV": 0.0}, "structure": {"cell": {"a": 10.045, "c": 10.064}, "sites": [["Sr", "8g", 0.0707, 0.3257, 0.9515], ["Sr", "8g", 0.0759, 0.1817, 0.3135], ["Au", "2a", 0, 0, 0], ["Bi", "2c", 0, 0.5, 0.25], ["Bi", "8g", 0.1305, 0.2505, 0.6323]], "relaxed_in": "r²SCAN+rVV10", "starting_structure": "a calculated one from the Alexandria database"}, "ground_state": {"method": "r²SCAN+rVV10", "program": "dft", "energy_above_hull_meV_per_atom": 26, "magnetic_order": "none"}, "notes_on_the_results": {"notes": ["HSE06 puts the valence top at Γ, so the holes' masses may differ from these.", "Spin–orbit coupling may invert these bands, which would make these masses false."], "on_the_method": {"known_error": "Spin–orbit coupling takes much of this crystal's gap, so these masses can be far off, which our tests don't cover."}}, "run_times": {"this_property": ["r²SCAN+rVV10 single point with band energies, 6 runs (14 atoms, 45 k-points): from 14 s (bands at 18 k-points) to 73 s (bands at 320 k-points) on 16 vCPUs (AMD EPYC), summing to 5.1 min.", "r²SCAN+rVV10 single point with band energies (14 atoms, 45 k-points, bands at 2 k-points): 14 s on 4 vCPUs (AMD EPYC).", "BoltzTraP2, band interpolation and Boltzmann transport (14 atoms, 7 bands, 497 irreducible k-points): 11 s on 4 vCPUs (AMD EPYC).", "Together these used 84 vCPU-minutes."]}}